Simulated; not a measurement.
{"formula": "Ca2Pd3GaSi4", "space_group": "P-4m2", "property": "surface energy and work function", "of": {"face": "(0 0 1)", "terminations": ["Pd, with 2 Si at 1.31 Å beneath it as cut", "Ca, with Si at 1.16 Å beneath it as cut"]}, "method": {"name": "r²SCAN on a slab", "program": "dft", "known_error": "In our r²SCAN tests, work functions were 0.2 eV too low on average and up to 0.7 (37 faces of 16 crystals), and five elements' mean surface energies within 21% of measurement; compounds' are untested."}, "notes": ["The surface stress is rough: in our test on one face of a metal, it went from 0.8 to 1.9 N/m with the mesh and the thickness.", "The cut breaks 23.7 Ca–Pd (3.16 Å), 23.7 Ca–Si (3.29 Å) and 5.9 Pd–Si (2.41 Å) bonds per nm², for the two new faces together.", "The slab's two sides differ, so its energy and stress are their means, and any pair of numbers is in the order of the terminations.", "The slab is bare and stoichiometric. A learned potential (PET-OMat) chose its cut and starting positions, from which r²SCAN relaxed it, with its middle held. A reconstruction may have been missed, and no other thickness was tried."], "values": {"mean_surface_energy_J_per_m2": 1.34, "work_function_eV": [4.46, 2.43], "mean_tensile_surface_stress_averaged_over_directions_N_per_m": 1.4, "outer_atoms_move_out_from_slab_middle_A": [{"Pd": -0.04}, {"Ca": -0.24}]}, "structure": {"cell": {"a": 4.106, "c": 10.403}, "sites": [["Ca", "2g", 0, 0.5, 0.2529], ["Pd", "1a", 0, 0, 0], ["Pd", "2g", 0, 0.5, 0.6264], ["Ga", "1b", 0.5, 0.5, 0], ["Si", "1c", 0.5, 0.5, 0.5], ["Si", "1d", 0, 0, 0.5], ["Si", "2g", 0, 0.5, 0.8583]], "relaxed_in": "r²SCAN", "starting_structure": "a calculated one from the Alexandria database", "slab": {"atoms": 10, "thickness_A": 10.4, "surface_cell": {"a": 4.11, "b": 4.11, "gamma": 90.0}}}, "ground_state": {"method": "r²SCAN", "program": "dft", "energy_above_hull_meV_per_atom": 29, "magnetic_order": "none"}, "notes_on_the_results": {"notes": ["Another cut of this face gives 1.36 J/m², as the mean of its two sides."]}, "run_times": {"this_property": ["The learned potential PET-OMat, first guess at the structure, which DFT may not use (10 atoms): 15 s on 4 vCPUs (AMD EPYC).", "The learned potential PET-OMat, screening and relaxations of candidate slabs, 3 runs (at most 112 atoms): from 25 s (1 face) to 6.1 min (13 faces) on 16 vCPUs (AMD EPYC), summing to 7.0 min.", "r²SCAN relaxation in a fixed cell, 4 runs (cell with vacuum): from 13 s (10 atoms, 81 k-points, 4 steps) to 2.5 min (50 atoms, 28 k-points, 6 steps) on 16 vCPUs, summing to 3.7 min.", "r²SCAN single point, 7 runs: from 15 s (10 atoms, 1,344 k-points) to 64 s (10 atoms, 1,300 k-points) on 16 vCPUs, summing to 4.3 min.", "r²SCAN single point (10 atoms, 196 k-points, cell with vacuum): 75 s on 4 vCPUs (Intel Xeon).", "Together these used 4.1 vCPU-hours.", "These runs were for 4 cuts of its faces together."]}}